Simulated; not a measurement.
{"formula": "ZrPt", "space_group": "Cmcm", "property": "plasma frequency and Fermi velocity", "method": {"name": "r²SCAN", "program": "The DFT code and BoltzTraP2 26.3.1", "known_error": "In our tests on 28 metals, its plasma frequencies missed the measured ones by 13% in the median and were mostly too high, most of all in the magnets Fe and FeSn, at 1.7 and 2.6 times the measured."}, "notes": ["BoltzTraP2 interpolated the bands from 2882 irreducible k-points. The sums over the Fermi surface are at 300 K, without spin–orbit coupling. The plasma frequency is Drude's, unscreened. All electrons are taken to have one mean free path λ, which isn't calculated. Correlations that make electrons heavier are left out."], "values": {"plasma_frequency_eV": 3.93, "rms_fermi_velocity_1e5_m_per_s": 5.43, "resistivity_times_mean_free_path_1e-16_ohm_m2": 18.0, "lowest_plasma_frequency_eV": 3.38, "highest_plasma_frequency_eV": 4.7, "resistivity_times_mean_free_path_along_best_axis_1e-16_ohm_m2": 12.9, "resistivity_times_mean_free_path_along_worst_axis_1e-16_ohm_m2": 22.8}, "structure": {"cell": {"a": 3.441, "b": 10.397, "c": 4.28}, "sites": [["Zr", "4c", 0, 0.1411, 0.25], ["Pt", "4c", 0, 0.4077, 0.25]], "relaxed_in": "r²SCAN", "starting_structure": "a calculated one from the Materials Project"}, "ground_state": {"method": "r²SCAN", "program": "dft", "energy_above_hull_meV_per_atom": 0, "magnetic_order": "none"}, "notes_on_the_results": {"notes": ["The plasma frequency is 4.70 eV along a, 3.58 along c and 3.38 along b, with a root mean square of 3.93.", "The resistivity times λ is 12.9 × 10⁻¹⁶ Ω m² along a, 22.2 along c and 22.8 along b, with a harmonic mean of 18.0."]}, "run_times": {"this_property": ["r²SCAN single point with band energies, 5 runs (4 atoms, 576 k-points): from 6 s (bands at 192 k-points) to 24 s (bands at 320 k-points) on 4 vCPUs (AMD EPYC), summing to 56 s.", "r²SCAN single point with band energies, 3 runs (4 atoms, 576 k-points): from 6 s (bands at 1,120 k-points) to 18 s (bands at 1,441 k-points) on 16 vCPUs (AMD EPYC), summing to 39 s.", "BoltzTraP2, band interpolation and Boltzmann transport, 4 runs (4 atoms, 4 bands): from 3 s (192 irreducible k-points) to 26 s (2,882 irreducible k-points) on 4 vCPUs (AMD EPYC), summing to 37 s.", "Together these used 17 vCPU-minutes."]}}